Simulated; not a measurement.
{"formula": "Sr2MgP2", "space_group": "Cmc2_1", "property": "relaxed structure and formation energy", "method": {"name": "r²SCAN+rVV10", "program": "dft", "known_error": "On compounds with a large volume per atom in our tests, it missed measured formation enthalpies by 0.06 eV per atom and volumes by 1.7% on average. Its competing phases and elements may have used any of our builds. Put on one zero, their energies agreed within 0.13 meV per atom in nine of ten, but about one magnetic run in fifty ended in another state."}, "notes": ["A learned potential took the relaxation's first steps, and DFT finished it. No distortion of lower symmetry was looked for, except any that an order of spins or orbitals brings, so the crystal may be unstable against one.", "The hull is built from a list of measured and predicted phases of these elements, in the same method. Most of those were relaxed by a learned potential and then loosely by DFT, which in a few left the potential's cell as it was.", "A label such as Sr1 counts that element's sites, in the structure's order.", "Our list of phases has no other structure of this formula, so none was compared.", "The gap in r²SCAN+rVV10 is typically 20 to 30% too narrow, by our tests."], "structure": {"cell": {"a": 4.321, "b": 16.373, "c": 7.532}, "sites": [["Sr", "4a", 0, 0.0386, 0], ["Sr", "4a", 0, 0.2038, 0.3342], ["Mg", "4a", 0, 0.4052, 0.1474], ["P", "4a", 0, 0.1706, 0.7289], ["P", "4a", 0, 0.4415, 0.7992]], "relaxed_in": "r²SCAN+rVV10", "before_relaxation": {"source": "a calculated one, made by putting other elements into a structure from the Materials Project or the Crystallography Open Database and relaxing it with the learned potential PET-OMat", "space_group": "Cmc2_1", "cell": {"a": 4.344, "b": 16.521, "c": 7.537}, "sites": [["Sr", "4a", 0, 0.0377, 0], ["Sr", "4a", 0, 0.2037, 0.3364], ["Mg", "4a", 0, 0.4045, 0.1496], ["P", "4a", 0, 0.1713, 0.7323], ["P", "4a", 0, 0.4413, 0.8002]]}}, "values": {"formation_energy_eV_per_atom": -1.24, "energy_above_hull_meV_per_atom": 0, "cohesive_energy_eV_per_atom": 3.8, "band_gap_eV": 1.61, "gap_is_direct": false, "least_direct_gap_eV": 1.83, "density_g_per_cm3": 3.26, "volume_Å3_per_atom": 26.65, "magnetic_order": "none", "dimensions_of_bonding": 3, "is_polar": true, "nearest_neighbours_Å": {"Mg–P": 2.57, "Sr–P": 2.97}, "neighbours": {"Sr1": "5 P (1 at 2.97, 2 at 3.08 and 2 at 3.14 Å) [SrP₅ square pyramid; 1 more P at 3.83 Å]", "Sr2": "5 P (1 at 3.02, 2 at 3.09 and 2 at 3.22 Å) [SrP₅ square pyramid]", "Mg": "4 P (2 at 2.57, 1 at 2.69 and 1 at 2.76 Å) [MgP₄ tetrahedron, angles 102 to 115°]", "P1": "2 Mg at 2.57 Å (115° apart) and 4 Sr (1 at 2.97, 1 at 3.02 and 2 at 3.09 Å)", "P2": "2 Mg at 2.69 and 2.76 Å (127° apart) and 6 Sr (2 at 3.08, 2 at 3.14 and 2 at 3.22 Å)"}, "shortest_distances_of_other_pairs_Å": {"Sr–Mg": 3.27, "Sr–Sr": 3.69}, "lowest_mixture_of_other_formulas": [{"formula": "Sr3P2", "space_group": "I-42d", "share_of_atoms": 0.5, "formation_energy_eV_per_atom": -1.271, "structure_is_from": "the Materials Project"}, {"formula": "SrMg2P2", "space_group": "P-3m1", "share_of_atoms": 0.5, "formation_energy_eV_per_atom": -1.156, "structure_is_by_analogy": true}], "energy_above_that_mixture_meV_per_atom": -26}, "notes_on_the_results": {"notes": ["Through its 5 P, Sr1 shares edges with 6 Sr and 4 Mg, and corners with 11 Sr (Sr–P–Sr 108 to 144°) and 2 Mg. Through its 5 P, Sr2 shares edges with 4 Sr and 3 Mg, and corners with 11 Sr (Sr–P–Sr 98 to 144°) and 4 Mg. Through its 4 P, Mg shares edges with 7 Sr, and corners with 6 Sr and 4 Mg (Mg–P–Mg 115 to 127°).", "The formation energy is relative to fcc Sr (ferromagnetic in r²SCAN+rVV10, unlike the real metal; the moments lower that metal by about 8 meV per Sr atom), hcp Mg and black P (measured enthalpies usually start from red P or else from white P, which lies higher).", "The relaxed crystal is itself among the listed phases, one from OQMD.", "No moments survive from a start with parallel spins.", "The band gap is indirect, from Γ to the zone-boundary point k = (0, 1, 0). The least direct gap lies at the zone-boundary point k = (0, 1, 0). Here k is in the reciprocal axes of the conventional cell."]}, "run_times": {"relaxation_and_ground_state": ["The learned potential PET-MAD, first guess at the structure, which DFT may not use (10 atoms): 9 s on 4 vCPUs (AMD EPYC).", "r²SCAN+rVV10 single point, 2 runs (10 atoms): 11 s (160 k-points) and 17 s (40 k-points, spin-polarised) on 4 vCPUs (AMD EPYC).", "r²SCAN+rVV10 relaxation (10 atoms, 40 k-points, 5 steps): 14 s on 4 vCPUs (Intel Xeon).", "r²SCAN+rVV10 single point with band energies (10 atoms, 40 k-points, bands at 66 k-points): 10 s on 16 vCPUs (AMD EPYC).", "r²SCAN+rVV10 single point with band energies (10 atoms, 40 k-points, bands at 8 k-points): 8 s on 4 vCPUs (AMD EPYC).", "Together these used 6.6 vCPU-minutes."]}}